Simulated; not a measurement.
{"formula": "Sc6PtGe2Se3", "space_group": "C2/m", "property": "Bader charges", "method": {"name": "r²SCAN, with Bader's analysis of the density", "program": "our DFT code", "known_error": "In our tests on over 100 crystals, our DFT code's and VASP's mean charges of an element differed by 0.01 e in the median, and by about 0.3 e at most, in perchlorates, where our DFT code's match a calculation with all the electrons."}, "notes": ["A Bader charge is not an oxidation state: in a salt it's usually smaller, and in an alloy it also counts how the atoms share the space.", "Our own script averages the atoms' charges, and gives any maximum of the density on a bond between two like atoms of a non-metal or metalloid to those atoms.", "Electrons between the atoms, as in an electride, count as an atom's unless the density has a maximum there.", "The values leave out spin–orbit coupling."], "caution": "The crystal's structure or ground state is in some doubt; see the notes after the results.", "structure": {"cell": {"a": 17.115, "b": 3.852, "c": 7.849, "beta": 105.55}, "sites": [["Sc", "4i", 0.1641, 0, 0.0887], ["Sc", "4i", 0.1702, 0, 0.5735], ["Sc", "4i", 0.4988, 0, 0.7578], ["Pt", "2a", 0, 0, 0], ["Ge", "4i", 0.3351, 0, 0.6703], ["Se", "2c", 0, 0, 0.5], ["Se", "4i", 0.332, 0, 0.169]], "relaxed_in": "r²SCAN", "starting_structure": "a calculated one from the Alexandria database"}, "values": {"mean_charges_e": {"Sc": 1.64, "Pt": -1.9, "Ge": -1.85, "Se": -1.41}, "mean_basin_volumes_Å3": {"Sc": 11.3, "Pt": 31.4, "Ge": 30.3, "Se": 29.8}}, "ground_state": {"method": "r²SCAN", "program": "our DFT code", "energy_above_hull_meV_per_atom": 88, "magnetic_order": "ferromagnetic", "kind_of_order_is_decided_in_this_method": false}, "notes_on_the_results": {"notes": ["The remaining notes are on the crystal's structure and ground state.", "The magnetic order is undecided, since the lowest states are too close to rank with confidence. DFT often gives a metal weak moments that the real one lacks, so this one's may not be real.", "The moments vanish in a run with spin–orbit coupling, so the magnetic order that is given may exist only without it."]}, "run_times": {"this_property": ["Our DFT code, r²SCAN single point with Bader charges (12 atoms, 405 k-points, spin-polarised): 69 s on 16 vCPUs (Intel Xeon)."]}}